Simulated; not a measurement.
{"fragment": "CH3C(CH2)CH3", "formula": "C4H8", "covered_by": "N*, 12 in the cell, or 8.2 a nm²", "face": "θ-CuAl₂(001)", "about": "Part of a network of reactions for the thermal atomic layer deposition of CuAl2 on itself. The slab was cut from the crystal at rev-vdW-DF2's lattice (a = 6.044, c = 4.870 Å), and is 7.1 Å thick, with its lowest 55% of atoms held and Al outermost. In rev-vdW-DF2 it had the lowest surface energy of 29 endings of 9 low-index faces that aren't polar, each in its smallest cell, at chemical potentials midway between those of the film's equilibria with its two neighbouring solids. In rev-vdW-DF2's tests of this slab with Cl, CO and an adatom, a finer k-mesh than the energies' moved an energy of adsorption by up to 0.07 eV (5.8%), a wider cell (where the site was the same) by 0.02 eV (1.8%), and more held layers by 0.10 eV (8.0%), where the percentages are of those energies' mean size. The film is taken to be this form of the crystal, though it may grow in another, or be amorphous.", "method": "Plane-wave PAW DFT in our DFT code. rev-vdW-DF2 made the structures and vibrations, from starts that learned potentials proposed, and r²SCAN+rVV10, optB88-vdW and RPBE are single points on those structures. optB88-vdW is close kin to rev-vdW-DF2, so their agreement shows little. RPBE has no dispersion, so it binds large fragments too weakly, to the slab and to each other. A star marks what is adsorbed. Energies are electronic, with no zero-point energy unless they say so. PET-MAD ran with D3 dispersion. The slab is Al64Cu24, with its lowest 48 atoms held, in a cell of 1.46 nm² by 25 Å, with a dipole correction. Its k-mesh is 3×3 for structures and 3×3 for energies, which are extrapolated from a Gaussian smearing of 0.2 eV. Each energy had a search for lower electronic states. rev-vdW-DF2's also tested for a magnet, and the other methods have spin only where it found one. In a bond or a structure the slab's atoms are marked (s) and the layer's (l), and z is from the slab's highest atom under the layer alone. Atoms count as bonded within 1.22 times the sum of their covalent radii plus 0.1 Å, and hollows of different stacking aren't told apart. Wavenumbers are with the slab held still, so by the reduced mass the stretch of a bond to one of its atoms is too low, by up to about half where that atom is much the lighter. The layer is held still too, so the stretch of a heavy atom's bond to one of its light atoms can be several times too low. The layer's copies are spectators, and whatever the equation names is added to them. Every structure has that same count, which stay whole on the slab but are arranged anew, and its energy is taken against the layer alone, as its own search arranged it, which needn't be the lowest way. What is added can squeeze the spectators into the rest of a small cell, which can cost more than on a wide face at this coverage. Only a metal atom that is added, bare or in a complex, may bond to spectators, and not if one of its ligands is their like. Any other bond to one counts as another species, and so as another step. Whether such a layer would form, or last at a process's temperature, isn't tested here.", "the_layer_alone_in_rev-vdW-DF2": {"copies_by_their_bonds": {"N to 3 Al": 8, "N to 3 Al and 1 Cu": 4}, "it_rebuilds_the_face": "It moves atoms of the slab by up to about 1.5 Å."}, "known_errors": ["Against 9 binding energies of H, O and small molecules on Ru, Rh and Ir, derived from measurements, the mean absolute error was 0.33 eV (29% of the mean size) in rev-vdW-DF2, 0.49 (43%) in r²SCAN+rVV10, 0.33 (29%) in optB88-vdW and 0.29 (25%) in RPBE. In rev-vdW-DF2, all of them were too strong. RPBE's error is mostly that of NH₃ and two alkanes, which it binds too weakly or not at all. In rev-vdW-DF2, 7 differences between them of over 0.2 eV (0.61 on average) were 25% off, and 100% had the right sign. So rev-vdW-DF2 missed our pass mark (0.2 eV and 25%, with differences under 50% off and 85% right in sign). Trends between faces are barely tested. No measured case had a halogen, a precursor or a large ligand, or was on Mo or a compound.", "That check is of clean faces. Among spectators only two values were checked, water's binding among O on Ru and CO's barrier to burning among O on Rh (with 0.44 of a layer, against the measured 0.5), and the mean absolute error was 0.18 eV (20% of the mean size) in rev-vdW-DF2, 0.33 (37%) in r²SCAN+rVV10, 0.18 (21%) in optB88-vdW and 0.27 (30%) in RPBE. These are too few for a pass.", "A lower arrangement may exist. A fragment that is no step's reactant has seldom had such a start.", "Of 161 random states and tops on covered faces, a search twice as long from another seed found one lower by over 0.1 eV for 29 (18%), by 1.12 eV at most, and only a higher one for 25. It found one for 1 of the 2 that had none.", "In 14 random cases with no spin in the narrower cells, VASP's r²SCAN+rVV10 gave the saddles' heights over their two ends within 0.008 eV of this program's on average (1.0% of their mean size), and 0.04 eV at worst."], "search": "The learned potential PET-MAD relaxed 120 starts, and then 64 changes to the lowest. Some were set aside, as two spectators came within bonding distance (8 starts). Another learned potential relaxed the lowest again. DFT relaxed 3 of the proposed structures.", "reaction": "CH3C(CH2)CH3(g) → CH3C(CH2)CH3*", "its_energy_eV": {"covered": {"rev-vdW-DF2": -1.38, "r²SCAN+rVV10": -1.69, "optB88-vdW": -1.58, "RPBE": -0.26, "range": "1.43 eV, 116% of their mean size (0.31 eV without RPBE)", "signs": "agree"}, "clean": {"rev-vdW-DF2": -0.97, "r²SCAN+rVV10": -1.15, "optB88-vdW": -1.04, "RPBE": -0.12}}, "rise_from_the_clean_face_eV": {"rev-vdW-DF2": -0.41, "r²SCAN+rVV10": -0.54, "optB88-vdW": -0.54, "RPBE": -0.15, "range": "0.39 eV, 95% of their mean size (0.13 eV without RPBE)", "signs": "agree"}, "in_rev-vdW-DF2": {"bonded": "C to 1 Al (×2)", "bonded_on_the_clean_face": "C to 1 Al (×2)", "bonds_to_the_slab_Å": {"C1–Al(s)": [2.01], "C4–Al(s)": [2.0]}, "own_bonds_Å": {"C1–C4": 1.54, "C4–C5": 1.55, "C4–C9": 1.53}, "bader_charge_e": -1.41, "bader_charges_e": {"C1": -0.66, "C4": -0.57, "C5": -0.01, "C9": 0.02}, "work_function_eV": {"the_layer_alone": 4.26, "with_it": 4.12}, "to_the_nearest_spectators_Å": ["H12–N(l) 2.94", "C4–N(l) 3.30", "C1–N(l) 3.32"], "structure_Å": "C1 0.00 0.00 1.13; H2 0.75 -0.04 1.96; H3 -0.54 -0.97 1.21; C4 -0.98 1.15 1.43; C5 -1.76 0.80 2.72; H6 -2.47 1.60 3.01; H7 -2.33 -0.15 2.62; H8 -1.05 0.67 3.56; C9 -0.21 2.44 1.69; H10 0.50 2.30 2.53; H11 -0.88 3.28 1.96; H12 0.38 2.77 0.82; Al(s) 1.11 -0.33 -0.51; Al(s) -2.53 1.42 0.20; N(l) 3.16 3.17 -0.04; N(l) -3.51 -0.08 -0.31; N(l) 3.01 -0.04 -0.26"}, "doubts": ["Some of these results are doubtful; see the notes after them."], "notes_on_the_results": {"doubts": ["CH3C(CH2)CH3*, with the layer, moves an atom of the slab by about 1.9 Å, so it doesn't simply lie on the face as that was cut."]}, "run_times": ["a search for a fragment's layers with the learned potential PET-MAD (112 atoms): 2,345 s on 16 vCPUs (AMD EPYC).", "anneals by molecular dynamics, and relaxations with a learned potential, and not DFT (100 atoms): 89 s on one shared H100.", "relaxations with a learned potential, and not DFT, 2 runs (100 to 112 atoms): 1 to 2 s each on one shared H100.", "rev-vdW-DF2 relaxation of a slab in our DFT code, 8 runs (100 to 112 atoms): 64 to 317 s each on 16 vCPUs (AMD EPYC, Intel Xeon).", "rev-vdW-DF2 single point on a slab in our DFT code, with a search for lower electronic states, 4 runs (100 to 112 atoms): 45 to 1,477 s each on 16 vCPUs (AMD EPYC, Intel Xeon).", "a search for a fragment's poses with the learned potential PET-MAD (100 atoms): 383 s on 16 vCPUs (AMD EPYC).", "a search for a fragment's poses among spectators with the learned potential PET-MAD (112 atoms): 873 s on 16 vCPUs (AMD EPYC).", "r²SCAN+rVV10 single point on a slab in our DFT code, with a search for lower electronic states, 2 runs (100 to 112 atoms): 128 to 204 s each on 16 vCPUs (AMD EPYC).", "optB88-vdW single point on a slab in our DFT code, with a search for lower electronic states, 2 runs (100 to 112 atoms): 57 to 81 s each on 16 vCPUs (AMD EPYC).", "RPBE single point on a slab in our DFT code, with a search for lower electronic states, 2 runs (100 to 112 atoms): 45 to 94 s each on 16 vCPUs (AMD EPYC, Intel Xeon).", "rev-vdW-DF2 force constants of an adsorbate by finite differences in our DFT code, 2 runs (112 atoms): 797 to 983 s each on 16 vCPUs (AMD EPYC)."]}